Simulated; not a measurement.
{"series": "Core levels after adsorption of aldehydes and ketones on bare Ru(0001)", "what_changes": "the groups on the carbonyl", "about": "These values are gathered from the members' own records, and the series may have further members that aren't given here. A pair of members is compared in the methods that have both. The methods disagree on it if two put it in opposite orders, each by more than any stated margin, and it's otherwise too close to tell if one is within that margin. Signs are counted likewise. A percentage is null where the mean size is within the margin. Agreement between methods doesn't show that they're right.", "quantities": [{"quantity": "O 1s binding energy from the Fermi level, in eV", "methods_and_checks": ["Plane-wave PAW DFT in VASP 6.6.1, as the difference of total energies with and without a core hole, corrected on a surface for the hole's periodic images. Each functional takes the same structure, which r²SCAN+rVV10 in our DFT code relaxed, mostly from a learned potential's proposal. Each element's binding energies are tied to one measured line, so the functionals' agreement on their size shows little, and it's their changes between members that test them. The runs have a frozen core, and on our test molecules r²SCAN's 2p shifts of Al, Si, P and S were on average 6 to 7% larger than all-electron PySCF's, by up to 0.6 eV, and some metals' were off by as large a share or more. A small shift whose initial- and final-state parts nearly cancel can be off by a larger one. A member with unlike atoms of an element gives the sort that its note names. Unless the quantity names an element, that atom can be of another element from one member to the next, as the one that binds comes first. Outside metals each face has its own zero, its vacuum level, so a change of binding energy between faces includes that of their potentials, and spectra wouldn't show it as it stands. Members can differ in their site and coverage, and their own records have the known errors."], "members": [{"member": "HCHO", "note": "1s of O in HCHO, bonded to C, and to 2 Ru of the surface", "r²SCAN": 530.55, "RPBE": 530.66, "PBEsol": 530.84}, {"member": "MeCHO", "note": "1s of O in MeCHO, bonded to C, and to 2 Ru of the surface", "r²SCAN": 530.92, "RPBE": 530.97, "PBEsol": 531.15}, {"member": "acetone", "note": "1s of O in acetone, bonded to C, and to 3 Ru of the surface", "r²SCAN": 531.54, "RPBE": 531.57, "PBEsol": 531.79}, {"member": "butanal", "note": "1s of O in butanal, bonded to C, and to 2 Ru of the surface; its sort is unchecked against measurements", "r²SCAN": 530.87, "RPBE": 530.91, "PBEsol": 531.09}, {"member": "benzaldehyde", "note": "1s of O in benzaldehyde, bonded to C, and to 2 Ru of the surface; its sort is unchecked against measurements", "r²SCAN": 530.5, "RPBE": 530.55, "PBEsol": 530.74}], "agreement": {"margin": 0.1, "all methods": {"on_each_member's_sign": {"agree": 5, "disagree": 0}, "on_each_pair's_order": {"agree": 8, "disagree": 0, "too_close_to_tell": 2}}, "RPBE against r²SCAN": {"on_each_member's_sign": {"agree": 5, "disagree": 0}, "on_each_pair's_order": {"agree": 8, "disagree": 0, "too_close_to_tell": 2}, "mean_difference": 0.056, "mean_absolute_difference_as_percent_of_the_mean_size": 0.0, "mean_absolute_difference_in_changes_between_members_as_percent_of_their_mean_size": 6.9}, "PBEsol against r²SCAN": {"on_each_member's_sign": {"agree": 5, "disagree": 0}, "on_each_pair's_order": {"agree": 8, "disagree": 0, "too_close_to_tell": 2}, "mean_difference": 0.246, "mean_absolute_difference_as_percent_of_the_mean_size": 0.0, "mean_absolute_difference_in_changes_between_members_as_percent_of_their_mean_size": 6.5}}}, {"quantity": "shift of the named atom's line from the free molecule's, in eV", "methods_and_checks": ["Plane-wave PAW DFT in VASP 6.6.1, as the difference of total energies with and without a core hole, corrected on a surface for the hole's periodic images. Each functional takes the same structure, which r²SCAN+rVV10 in our DFT code relaxed, mostly from a learned potential's proposal. Each element's binding energies are tied to one measured line, so the functionals' agreement on their size shows little, and it's their changes between members that test them. The runs have a frozen core, and on our test molecules r²SCAN's 2p shifts of Al, Si, P and S were on average 6 to 7% larger than all-electron PySCF's, by up to 0.6 eV, and some metals' were off by as large a share or more. A small shift whose initial- and final-state parts nearly cancel can be off by a larger one. A member with unlike atoms of an element gives the sort that its note names. Unless the quantity names an element, that atom can be of another element from one member to the next, as the one that binds comes first. Outside metals each face has its own zero, its vacuum level, so a change of binding energy between faces includes that of their potentials, and spectra wouldn't show it as it stands. Members can differ in their site and coverage, and their own records have the known errors."], "members": [{"member": "HCHO", "note": "1s of O in HCHO, bonded to C, and to 2 Ru of the surface; counted from free HCHO's O bonded to C", "r²SCAN": -3.85, "RPBE": -3.94, "PBEsol": -3.59}, {"member": "MeCHO", "note": "1s of O in MeCHO, bonded to C, and to 2 Ru of the surface; counted from free MeCHO's O bonded to C", "r²SCAN": -2.48, "RPBE": -2.59, "PBEsol": -2.24}, {"member": "acetone", "note": "1s of O in acetone, bonded to C, and to 3 Ru of the surface; counted from free acetone's O bonded to C", "r²SCAN": -1.19, "RPBE": -1.31, "PBEsol": -0.93}, {"member": "butanal", "note": "1s of O in butanal, bonded to C, and to 2 Ru of the surface; counted from free butanal's O bonded to C; its sort is unchecked against measurements", "r²SCAN": -2.28, "RPBE": -2.37, "PBEsol": -2.02}, {"member": "benzaldehyde", "note": "1s of O in benzaldehyde, bonded to C, and to 2 Ru of the surface; counted from free benzaldehyde's O bonded to C; its sort is unchecked against measurements", "r²SCAN": -1.85, "RPBE": -1.89, "PBEsol": -1.58}], "agreement": {"margin": 0.1, "all methods": {"on_each_member's_sign": {"agree": 5, "disagree": 0}, "on_each_pair's_order": {"agree": 10, "disagree": 0}}, "RPBE against r²SCAN": {"on_each_member's_sign": {"agree": 5, "disagree": 0}, "on_each_pair's_order": {"agree": 10, "disagree": 0}, "mean_difference": -0.09, "mean_absolute_difference_as_percent_of_the_mean_size": 3.9, "mean_absolute_difference_in_changes_between_members_as_percent_of_their_mean_size": 3.0}, "PBEsol against r²SCAN": {"on_each_member's_sign": {"agree": 5, "disagree": 0}, "on_each_pair's_order": {"agree": 10, "disagree": 0}, "mean_difference": 0.258, "mean_absolute_difference_as_percent_of_the_mean_size": 11.1, "mean_absolute_difference_in_changes_between_members_as_percent_of_their_mean_size": 1.0}}}, {"quantity": "C 1s binding energy from the Fermi level, in eV", "methods_and_checks": ["Plane-wave PAW DFT in VASP 6.6.1, as the difference of total energies with and without a core hole, corrected on a surface for the hole's periodic images. Each functional takes the same structure, which r²SCAN+rVV10 in our DFT code relaxed, mostly from a learned potential's proposal. Each element's binding energies are tied to one measured line, so the functionals' agreement on their size shows little, and it's their changes between members that test them. The runs have a frozen core, and on our test molecules r²SCAN's 2p shifts of Al, Si, P and S were on average 6 to 7% larger than all-electron PySCF's, by up to 0.6 eV, and some metals' were off by as large a share or more. A small shift whose initial- and final-state parts nearly cancel can be off by a larger one. A member with unlike atoms of an element gives the sort that its note names. Unless the quantity names an element, that atom can be of another element from one member to the next, as the one that binds comes first. Outside metals each face has its own zero, its vacuum level, so a change of binding energy between faces includes that of their potentials, and spectra wouldn't show it as it stands. Members can differ in their site and coverage, and their own records have the known errors."], "members": [{"member": "HCHO", "note": "1s of C in HCHO, bonded to 2 H and O, and to Ru of the surface", "r²SCAN": 284.17, "RPBE": 284.24, "PBEsol": 284.29}, {"member": "MeCHO", "note": "1s of C in MeCHO, bonded to H, O and C, and to 2 Ru of the surface", "r²SCAN": 285.6, "RPBE": 285.61, "PBEsol": 285.75}, {"member": "acetone", "note": "1s of C in acetone, bonded to O and 2 C, and to Ru of the surface", "r²SCAN": 285.19, "RPBE": 285.19, "PBEsol": 285.35}, {"member": "butanal", "note": "1s of C in butanal, bonded to H, O and C, and to 2 Ru of the surface; its sort is unchecked against measurements", "r²SCAN": 285.54, "RPBE": 285.55, "PBEsol": 285.69}, {"member": "benzaldehyde", "note": "1s of C in benzaldehyde, bonded to H, O and C, and to Ru of the surface; its sort is unchecked against measurements", "r²SCAN": 285.04, "RPBE": 285.05, "PBEsol": 285.15}], "agreement": {"margin": 0.1, "all methods": {"on_each_member's_sign": {"agree": 5, "disagree": 0}, "on_each_pair's_order": {"agree": 9, "disagree": 0, "too_close_to_tell": 1}}, "RPBE against r²SCAN": {"on_each_member's_sign": {"agree": 5, "disagree": 0}, "on_each_pair's_order": {"agree": 9, "disagree": 0, "too_close_to_tell": 1}, "mean_difference": 0.02, "mean_absolute_difference_as_percent_of_the_mean_size": 0.0, "mean_absolute_difference_in_changes_between_members_as_percent_of_their_mean_size": 4.2}, "PBEsol against r²SCAN": {"on_each_member's_sign": {"agree": 5, "disagree": 0}, "on_each_pair's_order": {"agree": 9, "disagree": 0, "too_close_to_tell": 1}, "mean_difference": 0.138, "mean_absolute_difference_as_percent_of_the_mean_size": 0.0, "mean_absolute_difference_in_changes_between_members_as_percent_of_their_mean_size": 3.9}}}, {"quantity": "shift from the substrate's own line, of a surface atom that the species has changed, in eV", "methods_and_checks": ["Plane-wave PAW DFT in VASP 6.6.1, as the difference of total energies with and without a core hole, corrected on a surface for the hole's periodic images. Each functional takes the same structure, which r²SCAN+rVV10 in our DFT code relaxed, mostly from a learned potential's proposal. Each element's binding energies are tied to one measured line, so the functionals' agreement on their size shows little, and it's their changes between members that test them. The runs have a frozen core, and on our test molecules r²SCAN's 2p shifts of Al, Si, P and S were on average 6 to 7% larger than all-electron PySCF's, by up to 0.6 eV, and some metals' were off by as large a share or more. A small shift whose initial- and final-state parts nearly cancel can be off by a larger one. A member with unlike atoms of an element gives the sort that its note names. Unless the quantity names an element, that atom can be of another element from one member to the next, as the one that binds comes first. Outside metals each face has its own zero, its vacuum level, so a change of binding energy between faces includes that of their potentials, and spectra wouldn't show it as it stands. Members can differ in their site and coverage, and their own records have the known errors."], "members": [{"member": "HCHO", "note": "3d5/2 of surface Ru bonded to 9 Ru, and to O of the species", "r²SCAN": -0.2, "RPBE": -0.19, "PBEsol": -0.17}, {"member": "MeCHO", "note": "3d5/2 of surface Ru bonded to 9 Ru, and to O of the species", "r²SCAN": -0.18, "RPBE": -0.17, "PBEsol": -0.15}, {"member": "acetone", "note": "3d5/2 of surface Ru bonded to 9 Ru, and to C and O of the species", "r²SCAN": -0.13, "RPBE": -0.12, "PBEsol": -0.12}, {"member": "butanal", "note": "3d5/2 of surface Ru bonded to 9 Ru, and to O of the species; its sort is unchecked against measurements", "r²SCAN": -0.16, "RPBE": -0.16, "PBEsol": -0.14}, {"member": "benzaldehyde", "note": "3d5/2 of surface Ru bonded to 9 Ru, and to 2 C of the species; its sort is unchecked against measurements", "r²SCAN": -0.32, "RPBE": -0.29, "PBEsol": -0.27}], "agreement": {"margin": 0.1, "all methods": {"on_each_member's_sign": {"agree": 5, "disagree": 0}, "on_each_pair's_order": {"agree": 3, "disagree": 0, "too_close_to_tell": 7}}, "RPBE against r²SCAN": {"on_each_member's_sign": {"agree": 5, "disagree": 0}, "on_each_pair's_order": {"agree": 3, "disagree": 0, "too_close_to_tell": 7}, "mean_difference": 0.012, "mean_absolute_difference_as_percent_of_the_mean_size": 6.1, "mean_absolute_difference_in_changes_between_members_as_percent_of_their_mean_size": null}, "PBEsol against r²SCAN": {"on_each_member's_sign": {"agree": 5, "disagree": 0}, "on_each_pair's_order": {"agree": 3, "disagree": 0, "too_close_to_tell": 7}, "mean_difference": 0.028, "mean_absolute_difference_as_percent_of_the_mean_size": 14.1, "mean_absolute_difference_in_changes_between_members_as_percent_of_their_mean_size": null}}}]}